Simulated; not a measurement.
{"formula": "ZnBeTe2", "space_group": "P-4m2", "property": "piezoelectric response", "method": {"name": "r²SCAN+rVV10, from the Berry phases and stresses of strained cells, the Born charges and the vibrations at Γ, at 0 K, with the response to a field in r²SCAN", "program": "dft", "known_error": "In our tests of r²SCAN on three crystals like wurtzite, d₃₃ was 2 to 20% from the measured one, and a soft crystal's coefficients, or those whose electrons' and atoms' parts largely cancel, can be much further off."}, "notes": ["The coefficients are the independent ones of one domain, in Voigt's notation, with x along a and y in the plane of a and b. e is for a held strain, and d for a free crystal. Both change sign in the inverted crystal.", "The values leave out spin–orbit coupling.", "The remaining notes are on the crystal's structure and ground state.", "The gap in r²SCAN+rVV10 is typically 20 to 30% too narrow, by our tests.", "With spin–orbit coupling a gap in r²SCAN+rVV10 is usually too narrow, so it needn't be nearer the real one than the gap without."], "caution": "Some of these results are doubtful; see the notes after them.", "values": {"largest_longitudinal_e_C_per_m2": 0.13, "largest_longitudinal_d_pC_per_N": 1.6, "largest_shear_d_pC_per_N": 2.9, "size_of_hydrostatic_d_pC_per_N": 0.0, "largest_longitudinal_g_mV_m_per_N": 19.0, "largest_thickness_coupling_k2_percent": 0.2, "largest_shear_thickness_coupling_k2_percent": 0.4, "largest_clamped_film_e31f_C_per_m2": 0.12, "largest_harvesting_figure_GPa": 0.18, "e_C_per_m2": {"e15": 0.12, "e31": 0.1}, "d_pC_per_N": {"d15": 2.9, "d31": 1.1}, "elastic_constants_GPa": {"C11": 105, "C12": 22.0, "C13": 41.9, "C33": 87.8, "C44": 41.1, "C66": 22.0}}, "structure": {"cell": {"a": 4.132, "c": 5.899}, "sites": [["Zn", "1a", 0, 0, 0], ["Be", "1c", 0.5, 0.5, 0.5], ["Te", "2g", 0, 0.5, 0.2703]], "relaxed_in": "r²SCAN+rVV10", "starting_structure": "a calculated one, made by putting other elements into a structure from the Materials Project or the Crystallography Open Database and relaxing it with the learned potential PET-OMat"}, "ground_state": {"method": "r²SCAN+rVV10", "program": "dft", "energy_above_hull_meV_per_atom": 18, "magnetic_order": "none"}, "notes_on_the_results": {"notes": ["The longitudinal e is largest in size along (x, y, z) = (0.82, 0.00, 0.58), at +0.13 C/m². Of that, +0.70 comes from the electrons with the atoms held, and −0.57 from the atoms' shifts.", "A plate's most nearly longitudinal thickness vibration has a coupling k² of up to 0.2%, with the plate's normal along (x, y, z) = (0.82, 0.00, 0.57). Along it, the static permittivity with the cell held is 9.3, and the stiffness against stretching is 112 GPa. A shear thickness vibration's k² is up to 0.4%, with the normal along a. Its motion is along (x, y, z) = (0.00, 0.00, 1.00), with an e of 0.12 C/m² in size and a stiffness at zero field of 41.1 GPa. The static permittivity along that normal is 9.4.", "In a film that its substrate holds in the plane, the transverse coefficient e₃₁,f, which is the charge on its faces for a stretch in the plane, is up to 0.12 C/m² in size, with the film's normal along the lattice's [110]. With that normal, e₃₁,f is −0.12 C/m² for a stretch along (x, y, z) = (−0.50, 0.50, 0.71), against +0.12 for one across that. Of the −0.12, −0.62 comes from the electrons with the atoms held, and +0.50 from the atoms' shifts. The harvesting figure e₃₁,f²/ε is up to 0.18 GPa, with the normal along the lattice's [110], where the film's relative permittivity is 9.4.", "In size, the largest longitudinal d is 1.6 pC/N, along (x, y, z) = (0.82, 0.00, 0.58). The largest voltage coefficient g of a plate with electrodes on its faces, which is d over the free crystal's permittivity, both along its normal, is 19.0 mV m/N, along (x, y, z) = (0.81, 0.00, 0.58). The largest shear coefficient of any cut is 2.9 pC/N in size, with the field along a, and the shear in a plane that contains the field. The crystal isn't polar, so an equal pressure on all sides gives no polarisation.", "The electrons' and the atoms' parts largely cancel, so e and the figures that follow from it are rough."]}, "run_times": {"this_property": ["r²SCAN+rVV10 finite-difference Γ-point phonons with their ground state (4 atoms, 150 k-points): 27 s on 4 vCPUs (AMD EPYC 9R45).", "r²SCAN DFPT permittivity and Born charges with their ground state (4 atoms, 150 k-points, further k-points of its own for the field's response): 14 s on 4 vCPUs (AMD EPYC 9R45).", "r²SCAN+rVV10 single point with Berry-phase polarisation, 5 runs (4 atoms, 180 k-points): 5 to 8 s each on 4 vCPUs, summing to 33 s.", "Together these used 4.9 vCPU-minutes."]}}